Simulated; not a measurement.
{"defect": "interstitial F", "place": "0.6 Å into the amorphous HfO₂ from interface 2, amorphous InGa₃Zn₂O₈ over amorphous HfO₂", "stack": "amorphous HfO₂ on amorphous InGa₃Zn₂O₈", "series": ["an interstitial at one place by the interface (at atom O125) in a stack of amorphous HfO₂ on amorphous InGa₃Zn₂O₈, by its element"], "model": "The clean cell has 260 atoms and is 11.0 × 11.0 Å in the plane. It repeats 14 Å of amorphous InGa₃Zn₂O₈ and 12 Å of amorphous HfO₂, with no vacuum. The periodic stack has 14 Å of amorphous InGa₃Zn₂O₈ and 12 Å of amorphous HfO₂, with two abrupt interfaces and no hydrogen. Both glasses were melted and quenched together, with walls to keep their cations from mixing, on the learned potential NEP89, and then annealed on the learned potential PET-MAD, while a restraint kept the layers from polarising along the normal. This one was chosen from 8 that r²SCAN relaxed, by their energies, gaps, built-in fields and odd coordinations. It was quenched as InGaZnO₄, and Ga then replaced half of the In, evenly in depth and on the sites with fewer neighbours. r²SCAN aged it by keeping whichever of 601 local disturbances lowered it, and relaxed its atoms and its period at a fixed area. The glass rearranged on that replacement, with atoms moving by up to 2.3 Å, so a site may have other neighbours than in the InGaZnO₄ stack. It is one model of many possible local structures.", "method": "Plane-wave PAW DFT in our DFT code, with waves that fade out about a cutoff of 510 eV and end at 561, the one k-point (¼, ¼, ¼) and 0.01 eV of Gaussian smearing. The meta-GGA r²SCAN and the screened hybrid HSE06 each relaxed all the atoms, at a fixed lattice. The learned potential PET-MAD, which knows no charge, relaxed 74 starts near this site and proposed 31 forms. Rough neutral single points, and then the relaxed states' orbitals, suggested which charges could be stable with the Fermi level between about -0.2 and 4.5 eV on HSE06's scale below. No charge past ±4 was tried, nor past ±2 in a cell that differs from the clean one only by an O atom or an added H. r²SCAN relaxed the likeliest forms, and some that were built by rule, with the charge +1, 0 or −1. In each charge that it held, it also relaxed any new form among the lowest two that another learned potential found from those forms and 32 or more distortions. That search had two rounds, whose starts and forms are counted together, repeats included. The second had more and other distortions, and handed up to twice as many forms to r²SCAN. HSE06 relaxed the lowest of them and further starts, with the charge +1, 0 or −1. Each charge's lowest state was then solved again, in every functional, with a free spin and a search for lower electronic states. A charge counts only if it stays at the defect. Its periodic images are removed by this study's own solution of Komsa and Pasquarello's model, with a Gaussian charge and a fitted dipole between layers of calculated permittivity, lined up at the far atoms. As a check, HSE06 relaxed each state again in a cell of twice the area, without that search. A layer's band edges are calculated apart, in the same functional on a k-mesh, and lined up by the potential at its inner atoms. They are the bulk material's, and lack a thin layer's confinement, though a monolayer's are those of the lone sheet. A crystal's have r²SCAN's shift from spin–orbit coupling, which nothing else has, and a glass's lie in the tails of its bands. No energy has vibrations or temperature.", "known_errors": "Against 10 measured levels of dangling bonds at Si and SiC under SiO₂, HSE06 was 0.58 eV off on average (28% of the gap). That failed our check, as it did no better between like cases than predicting no change. On Si its +1/0 levels were on average 0.31 eV too low (28%), and its 0/−1 levels 0.13 eV too high (12%). On SiC those of a C adatom over a second-layer C, which may not be the measured centre, were 2.01 eV too high (62%). Against 46 measured levels of main-group defects in bulk crystals, placed in the middle of such stacks' channels, HSE06 gave a value for 43, and was 0.13 eV off on average (7% of the gap). That missed our marks, but beat predicting no change between like cases. Against 24 measured levels of transition metals placed likewise, HSE06 was 0.18 eV off on average (13% of the gap). That passed our check. Against 9 measured levels in insulators, which are less surely assigned, HSE06 gave a value for 7, and was 0.54 eV off on average (8% of the insulator's calculated gap), mostly too low. That missed our marks, but beat predicting no change between like cases. Against 36 measured valence offsets at insulators, HSE06 was 0.73 eV off on average (36% of their size), mostly too low. That missed our marks, but beat predicting no change between like cases. HSE06's isotropic hyperfine couplings were a median of 22% from 9 measured ones. That missed our marks, but beat predicting no change between like cases. A 4×4 k-mesh moved r²SCAN's formation energies of seven defects by up to 0.03 eV (about 1%) in a stack on Si that is 12 Å wide, and a Si vacancy's by 0.18 eV (about 5%) in one of 11 Å. The search for forms had one round unless the method says two, and it can miss a lower one, above all in a glass. After one round, a harder search put some charge over 0.1 eV lower in r²SCAN in 18 of 70 random defects, by 0.55 eV on average (19% of those formation energies) and up to 1.3. After two, a third round did so in 8 of 50 others, by 0.47 eV on average (23% of those formation energies) and up to 1.0. A state with fewer than two unpaired electrons had our DFT code's light search for lower electronic states, and its standard one lowered none of 180 such states. In 139 defects, VASP's r²SCAN levels on the same structures differed by 0.02 eV on average (0.8% of the first layer's HSE06 gap).", "notes": ["In HSE06 these atoms have left their sites in the clean stack, by up to 1.6 Å: in charge +1, 0 and −1, O61. The energies and levels of such a charge include that rearrangement.", "In HSE06's charge +1 the stack's own anions have bonded to each other (O61–O207), which takes two holes. A level that makes such a bond may be the stack's own, and the search reaches it beside only some defects.", "A cell of twice the area moves HSE06's energy of charge +1 by -0.18 eV, so the values aren't converged to better than that.", "The defect may have further levels in its own layer's wider gap, since a charge whose orbital lies in the bands of amorphous InGa₃Zn₂O₈ can't be kept on it here.", "In HSE06 the valence band of amorphous HfO₂ reaches into the gap of amorphous InGa₃Zn₂O₈, to 0.07 eV, so a level or a Fermi level under that lies in that band."], "conventions": "Edges, levels and orbitals count from each functional's own valence edge of amorphous InGa₃Zn₂O₈, where that layer comes nearest to the defect. A formation energy has the Fermi level there, and exchanges atoms with F₂ molecules. Atoms keep their numbers in the clean stack. The near atoms' places count from the defect's centre, with z across the layers. Each is at its periodic image nearest that, so a bond may cross the cell's edge. An IAO charge is an atom's charge in our DFT code's intrinsic atomic orbitals. A distortion includes any shift of whole layers against each other, which so small a cell can exaggerate.", "band_edges_eV": {"HSE06": {"amorphous InGa₃Zn₂O₈": {"valence": 0.0, "conduction": 2.86}, "amorphous HfO₂": {"valence": 0.07, "conduction": 5.62}}, "HISS": {"amorphous InGa₃Zn₂O₈": {"valence": 0.0, "conduction": 3.81}, "amorphous HfO₂": {"valence": 0.14, "conduction": 6.49}}, "TASK": {"amorphous InGa₃Zn₂O₈": {"valence": 0.0, "conduction": 2.71}, "amorphous HfO₂": {"valence": -0.09, "conduction": 5.23}}, "r²SCAN": {"amorphous InGa₃Zn₂O₈": {"valence": 0.0, "conduction": 1.71}, "amorphous HfO₂": {"valence": -0.07, "conduction": 4.37}}}, "lowest held charges as the Fermi level rises through the gap of amorphous InGa₃Zn₂O₈": {"HSE06": ["+1", "−1"], "HISS": ["+1", "−1"], "TASK": ["+1", "−1"], "r²SCAN": ["+1", "0", "−1"]}, "charge_transition_levels": [{"charges": "+1/0", "eV": {"HSE06": 1.49, "HISS": 1.96, "TASK": 0.36, "r²SCAN": 0.32}, "against amorphous InGa₃Zn₂O₈": {"in the gap": ["HSE06", "HISS", "TASK", "r²SCAN"]}, "in_HSE06": {"both_charges_can_be_the_lowest": false, "mass_weighted_distortion_angstrom_root_u": 8.8, "note": "The two charges differ in their bonds, so the distortion and any relaxation energy include that rebonding, which may have a barrier.", "from the edges of amorphous InGa₃Zn₂O₈, eV": {"over_valence": 1.49, "under_conduction": 1.37}, "from the edges of amorphous HfO₂, eV": {"over_valence": 1.42, "under_conduction": 4.14}, "eV in a cell of twice the area": 1.57}}, {"charges": "+1/−1", "eV": {"HSE06": 1.37, "HISS": 1.84, "TASK": 0.35, "r²SCAN": 0.39}, "against amorphous InGa₃Zn₂O₈": {"in the gap": ["HSE06", "HISS", "TASK", "r²SCAN"]}, "in_HSE06": {"both_charges_can_be_the_lowest": true, "mass_weighted_distortion_angstrom_root_u": 11.7, "note": "The two charges differ in their bonds, so the distortion and any relaxation energy include that rebonding, which may have a barrier.", "from the edges of amorphous InGa₃Zn₂O₈, eV": {"over_valence": 1.37, "under_conduction": 1.49}, "from the edges of amorphous HfO₂, eV": {"over_valence": 1.3, "under_conduction": 4.26}, "eV in a cell of twice the area": 1.44}}, {"charges": "0/−1", "eV": {"HSE06": 1.25, "HISS": 1.73, "TASK": 0.34, "r²SCAN": 0.47}, "against amorphous InGa₃Zn₂O₈": {"in the gap": ["HSE06", "HISS", "TASK", "r²SCAN"]}, "in_HSE06": {"both_charges_can_be_the_lowest": false, "from the edges of amorphous InGa₃Zn₂O₈, eV": {"over_valence": 1.25, "under_conduction": 1.61}, "from the edges of amorphous HfO₂, eV": {"over_valence": 1.18, "under_conduction": 4.38}, "at the fixed atoms of charge 0": {"vertical_level_eV": 2.76, "relaxation_energy_eV": 1.51}, "at the fixed atoms of charge −1": {"vertical_level_eV": 0.14, "relaxation_energy_eV": 1.11}, "eV in a cell of twice the area": 1.31}}], "U = E(q+1) + E(q−1) − 2E(q), in eV, by q": {"0": {"HSE06": -0.24, "HISS": -0.22, "TASK": -0.02, "r²SCAN": 0.15}}, "charge_states": [{"charge": "+1", "formation_energy_eV": {"HSE06": -3.16, "HISS": -3.8, "r²SCAN": -2.42}, "in_HSE06": {"net_spin_moment_mu_B": 0, "atoms": [{"atom": "F261", "bonds_angstrom": {"Hf150": 2.161, "Hf151": 2.262}, "bond_angles_degrees": [102.1], "iao_charge": -0.52}, {"atom": "In39", "bonds_angstrom": {"O225": 2.084, "O102": 2.109, "O70": 2.162, "O125": 2.234, "O181": 2.44, "O204": 2.482}, "iao_charge": 1.18, "iao_charge_in_the_clean_stack": 1.18}, {"atom": "O61", "bonds_angstrom": {"O207": 1.457, "Ga27": 2.088, "Hf150": 2.195}, "bond_angles_degrees": [99.7, 120.6, 122.5], "iao_charge": -0.42, "iao_charge_in_the_clean_stack": -0.79}, {"atom": "Ga40", "bonds_angstrom": {"O68": 1.796, "O134": 1.842, "O77": 1.873, "O122": 1.969}, "bond_angles_degrees": [89.2, 97.1, 107.1, 109.2, 125.5, 127.7], "iao_charge": 1.1, "iao_charge_in_the_clean_stack": 1.1}, {"atom": "O123", "bonds_angstrom": {"Ga16": 1.798, "Ga22": 1.839, "In38": 2.356}, "bond_angles_degrees": [98.5, 123.0, 138.3], "iao_charge": -0.8, "iao_charge_in_the_clean_stack": -0.78}, {"atom": "Hf151", "bonds_angstrom": {"O200": 1.979, "O100": 2.023, "O106": 2.03, "O111": 2.105, "O192": 2.259, "F261": 2.262}, "iao_charge": 1.57, "iao_charge_in_the_clean_stack": 1.57}, {"atom": "O207", "bonds_angstrom": {"O61": 1.457, "Ga31": 2.006, "Hf149": 2.245}, "bond_angles_degrees": [91.2, 108.6, 125.5], "iao_charge": -0.42, "iao_charge_in_the_clean_stack": -0.82}], "new_bonds_angstrom": {"Ga31–O203": 2.16, "In39–O204": 2.48, "O61–O207": 1.46, "Hf150–F261": 2.16, "Hf151–F261": 2.26}, "broken_bonds_angstrom": {"In39–O61": 4.08, "Ga40–O123": 2.72, "Hf151–O207": 3.26}, "largest_move_of_a_host_atom_angstrom": {"within 5 Å": 1.62, "beyond": 0.62}, "included_correction_for_periodic_images_eV": 0.06, "near_atoms_angstrom": {"F261": [0.08, -0.01, 0.01], "Hf150": [1.6, 1.3, -0.79], "Hf151": [-0.15, -1.53, -1.65], "O100": [0.96, 0.03, -2.31], "O225": [0.14, 2.56, 0.21], "In39": [-1.17, 1.71, 1.59], "O61": [2.52, 0.14, 0.82], "O125": [-2.63, 0.38, 0.54], "O192": [-1.2, -2.45, 0.13], "O207": [2.5, -1.18, 0.22], "O106": [-2.08, -0.95, -1.89], "O75": [1.07, -1.3, 2.5], "In32": [-0.99, -1.88, 2.42], "O70": [-1.47, 0.16, 3.07], "Ga27": [2.0, 0.4, 2.83], "O258": [0.76, 2.6, -2.25], "O181": [0.93, 1.98, 2.81], "Ga31": [2.2, -2.54, 1.66], "O111": [0.66, -3.46, -1.41], "O204": [-2.46, 3.0, -0.09], "O200": [-0.49, -2.25, -3.46], "Hf149": [4.45, -0.79, -0.82], "O102": [-1.62, 2.99, 3.21], "O77": [-3.43, -2.84, 5.29], "In38": [3.86, -4.99, 3.09], "O134": [-5.46, -3.61, 3.54], "Ga22": [3.66, 4.22, 5.73], "O123": [3.51, -4.98, 5.42], "Ga40": [-5.05, -3.79, 5.33], "Ga16": [3.08, -3.79, 6.7], "O122": [4.9, -3.08, 6.83], "O68": [-4.81, -5.32, 6.25]}}, "change of HSE06's formation energy in a cell of twice the area, eV": -0.18, "higher_forms_without_the_electronic_search": {"r²SCAN": [{"eV_higher": 0.21, "net_spin_moment_mu_B": 0, "new_bonds_angstrom": {"Ga31–O61": 1.99, "In32–O233": 2.26, "In39–O204": 2.42, "O61–Hf149": 2.11, "O106–Hf162": 2.52, "O111–O207": 1.45, "Hf150–F261": 2.23, "Hf151–F261": 2.27}, "broken_bonds_angstrom": {"Ga27–O61": 3.0, "In32–O192": 2.63, "In39–O61": 4.55, "Hf149–O207": 3.32}}, {"eV_higher": 0.45, "net_spin_moment_mu_B": 0, "new_bonds_angstrom": {"O61–O108": 1.47, "O61–Hf149": 2.11, "O108–Hf148": 2.31, "Hf150–F261": 2.09, "Hf151–F261": 2.44}, "broken_bonds_angstrom": {"Ga27–O61": 3.82, "In39–O61": 5.13, "Ga40–O123": 2.52, "O108–Hf149": 3.05}}, {"eV_higher": 0.62, "net_spin_moment_mu_B": 0, "new_bonds_angstrom": {"Ga31–O61": 1.96, "Ga31–O203": 2.14, "Ga36–O102": 2.28, "O61–Hf149": 2.13, "O61–O207": 1.47, "Hf150–O207": 2.31, "Hf150–F261": 2.14, "Hf151–F261": 2.59}, "broken_bonds_angstrom": {"Ga27–O61": 3.23, "Ga31–O207": 3.06, "In39–O61": 4.92, "Ga40–O123": 2.78, "O61–Hf150": 2.97}}]}}, {"charge": "0", "formation_energy_eV": {"HSE06": -1.67, "HISS": -1.84, "r²SCAN": -2.1}, "in_HSE06": {"net_spin_moment_mu_B": 1, "atoms": [{"atom": "F261", "bonds_angstrom": {"Hf150": 2.166, "Hf151": 2.232}, "bond_angles_degrees": [99.8], "iao_charge": -0.52}, {"atom": "O61", "bonds_angstrom": {"Ga27": 1.936, "Hf150": 2.065}, "bond_angles_degrees": [135.6], "iao_charge": -0.5, "iao_charge_in_the_clean_stack": -0.79}, {"atom": "In39", "bonds_angstrom": {"O225": 2.072, "O102": 2.088, "O70": 2.155, "O125": 2.215, "O204": 2.377}, "iao_charge": 1.17, "iao_charge_in_the_clean_stack": 1.18}, {"atom": "O181", "bonds_angstrom": {"Ga27": 1.888, "Ga36": 1.889, "Zn43": 2.284}, "bond_angles_degrees": [80.8, 86.0, 129.9], "iao_charge": -0.86, "iao_charge_in_the_clean_stack": -0.88}], "new_bonds_angstrom": {"In39–O204": 2.38, "Hf150–F261": 2.17, "Hf151–F261": 2.23}, "broken_bonds_angstrom": {"In39–O61": 3.93, "In39–O181": 2.65}, "largest_move_of_a_host_atom_angstrom": {"within 5 Å": 1.44, "beyond": 0.34}, "hirshfeld_spins": {"O61": 0.68, "O207": 0.23}, "hyperfine_couplings_MHz": [{"atom": "O61", "isotope": "O-17", "isotropic": -54.9, "principal_values": [-285.7, 59.5, 61.4]}, {"atom": "O207", "isotope": "O-17", "isotropic": -43.6, "principal_values": [-126.0, -2.8, -2.0]}, {"atom": "Ga27", "isotope": "Ga-69", "isotropic": -71.9, "principal_values": [-73.7, -72.9, -69.0]}, {"atom": "F261", "isotope": "F-19", "isotropic": -15.8, "principal_values": [-22.4, -20.0, -5.0]}], "localised_orbitals": [{"eV": 2.43, "spin": "down", "filling": 0.0, "share_on_the_near_atoms": 0.87, "largest_shares": {"O61": 0.62, "O207": 0.21}}], "included_correction_for_periodic_images_eV": -0.01, "near_atoms_angstrom": {"F261": [0.0, 0.0, 0.0], "Hf150": [1.57, 1.27, -0.78], "Hf151": [-0.05, -1.55, -1.6], "O100": [0.89, 0.07, -2.35], "O225": [0.11, 2.55, 0.22], "O61": [2.41, 0.55, 0.96], "O207": [2.26, -1.38, -0.34], "In39": [-1.28, 1.77, 1.55], "O192": [-1.18, -2.46, 0.13], "O125": [-2.68, 0.39, 0.53], "O106": [-2.03, -0.99, -1.88], "O75": [1.26, -1.31, 2.47], "In32": [-0.92, -1.93, 2.38], "O70": [-1.37, 0.15, 2.98], "Ga31": [2.12, -2.39, 1.18], "Ga27": [1.92, 0.53, 2.83], "O258": [0.73, 2.64, -2.25], "O181": [0.97, 2.17, 2.89], "O204": [-2.5, 2.99, -0.07], "O102": [-1.73, 2.98, 3.19], "Zn43": [3.0, 3.14, 3.29], "Ga36": [0.5, 3.24, 4.37]}}, "change of HSE06's formation energy in a cell of twice the area, eV": -0.1}, {"charge": "−1", "formation_energy_eV": {"HSE06": -0.42, "HISS": -0.11, "r²SCAN": -1.63}, "in_HSE06": {"net_spin_moment_mu_B": 0, "atoms": [{"atom": "F261", "bonds_angstrom": {"Hf150": 2.191, "Hf151": 2.202}, "bond_angles_degrees": [100.7], "iao_charge": -0.52}, {"atom": "In39", "bonds_angstrom": {"O225": 2.065, "O102": 2.088, "O70": 2.143, "O125": 2.214, "O204": 2.324}, "iao_charge": 1.17, "iao_charge_in_the_clean_stack": 1.18}, {"atom": "O61", "bonds_angstrom": {"Ga27": 1.822, "Hf150": 1.923}, "bond_angles_degrees": [138.4], "iao_charge": -0.78, "iao_charge_in_the_clean_stack": -0.79}, {"atom": "O181", "bonds_angstrom": {"Ga36": 1.867, "Ga27": 1.903, "Zn43": 2.227}, "bond_angles_degrees": [81.8, 85.9, 133.4], "iao_charge": -0.88, "iao_charge_in_the_clean_stack": -0.88}], "new_bonds_angstrom": {"In39–O204": 2.32, "Hf150–F261": 2.19, "Hf151–F261": 2.2}, "broken_bonds_angstrom": {"In39–O61": 3.9, "In39–O181": 2.75}, "largest_move_of_a_host_atom_angstrom": {"within 5 Å": 1.39, "beyond": 0.37}, "included_correction_for_periodic_images_eV": 0.04, "near_atoms_angstrom": {"F261": [-0.01, -0.04, 0.0], "Hf150": [1.61, 1.27, -0.66], "Hf151": [0.03, -1.57, -1.58], "O100": [0.92, 0.09, -2.32], "O225": [0.09, 2.55, 0.25], "O61": [2.37, 0.62, 0.99], "In39": [-1.32, 1.77, 1.54], "O192": [-1.15, -2.46, 0.17], "O125": [-2.69, 0.37, 0.51], "O207": [2.24, -1.6, -0.52], "O106": [-1.99, -1.03, -1.87], "O75": [1.25, -1.37, 2.44], "In32": [-0.93, -1.89, 2.36], "O70": [-1.37, 0.17, 2.96], "Ga31": [2.11, -2.4, 1.11], "Ga27": [1.94, 0.58, 2.76], "O258": [0.69, 2.68, -2.25], "O181": [1.0, 2.23, 2.94], "O204": [-2.52, 2.97, -0.05], "O102": [-1.76, 2.98, 3.19], "Zn43": [2.99, 3.14, 3.33], "Ga36": [0.53, 3.28, 4.41]}}, "change of HSE06's formation energy in a cell of twice the area, eV": -0.03, "higher_forms_without_the_electronic_search": {"r²SCAN": [{"eV_higher": 0.36, "net_spin_moment_mu_B": 0, "new_bonds_angstrom": {"Hf150–O207": 2.65, "Hf150–F261": 2.16, "Hf151–F261": 2.11}}, {"eV_higher": 0.56, "net_spin_moment_mu_B": 0, "new_bonds_angstrom": {"In32–O233": 2.29, "In32–F261": 2.23, "Hf151–F261": 2.15}, "broken_bonds_angstrom": {"In32–O192": 2.93}}]}}], "agreement_of_the_functionals": {"formation_energies_of_one_sign": "3 of 3"}, "run_times": ["r²SCAN relaxation in our DFT code (260 atoms): 227 s on 16 vCPUs (AMD EPYC).", "search of the defect's forms with the learned potential PET-MAD, 2 runs (261 atoms): 453 to 601 s each on 16 vCPUs (AMD EPYC, Intel Xeon).", "r²SCAN single point with a search for lower states in our DFT code (260 atoms): 201 s on 32 vCPUs (AMD EPYC).", "r²SCAN rough single points on the proposed forms in our DFT code, 8 runs (261 atoms): 262 to 381 s each on 16 vCPUs (AMD EPYC 9755, Intel Xeon 6975P-C).", "r²SCAN relaxation in our DFT code, 19 runs (260 to 261 atoms): 14 to 39 s each on one H100.", "relaxations with a learned potential, and not DFT, 5 runs (261 atoms): 9 to 27 s each on one shared H100.", "r²SCAN single point with a search for lower states in our DFT code, 3 runs (261 atoms): 19 s each on one H100.", "HSE06 relaxation in our DFT code (260 atoms): 405 s on 32 vCPUs (AMD EPYC).", "HSE06 single point with a search for lower states in our DFT code (260 atoms): 1,134 s on 32 vCPUs (AMD EPYC).", "HSE06 relaxation in our DFT code, 6 runs (261 to 521 atoms): 27 to 192 s each on one H100.", "HSE06 single point with a search for lower states in our DFT code, 5 runs (261 atoms): 64 to 195 s each on one H100.", "HISS single point with a search for lower states in our DFT code, 3 runs (261 atoms): 96 to 114 s each on one H100.", "HISS single point with a search for lower states in our DFT code (260 atoms): 1,857 s on 32 vCPUs (Intel Xeon).", "TASK single point with a search for lower states in our DFT code, 3 runs (261 atoms): 19 to 22 s each on one H100.", "TASK single point with a search for lower states in our DFT code (260 atoms): 219 s on 32 vCPUs (AMD EPYC).", "HSE06 relaxation in our DFT code (520 atoms): 54 s on one H200."]}